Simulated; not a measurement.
{"formula": "Na2Co2(C2O4)3·2H2O", "space_group": "P2_1/c", "property": "magnetic ordering temperature, exchange couplings and magnons", "method": {"name": "r²SCAN+U+rVV10 (U = 2.3 eV on Co) fit to collinear orders' energies, with a classical Monte Carlo", "program": "The DFT code and UppASD 6.0.2", "known_error": "On oxides and fluorides with a U it was mostly too low, and came within a quarter of the measured ordering temperature for 7 of 9 in our first test but only 1 of 11 in a second, where it gave 0.1 to 2 times the measured one, and it was far too high for a ferromagnetic iodide."}, "notes": ["The couplings are from the energies of collinear orders, with the relaxed crystal held. 15 runs were made, in cells of up to 112 atoms. The k-meshes have 8 to 16 points.", "The Curie–Weiss temperature is much rougher than an ordering temperature, and can have the wrong sign where couplings compete.", "A coupling's neighbours are the number of such pairs that an atom of its first site has, on average.", "With the same couplings, quantum spins S would have mean-field and Curie–Weiss temperatures (S + 1)/S times as large as these classical ones.", "With a U the couplings and magnons may still be too strong. Classical spins order too low, which can hide that in the temperature.", "The remaining notes are on the crystal's structure and ground state.", "In our tests on oxides, the gap in r²SCAN with a U missed measured ones by 0.5 eV on average, and was about as often too wide as too narrow.", "r²SCAN+U+rVV10 can choose the wrong magnetic order, or give one to a crystal that really has none."], "caution": "Some of these results are doubtful; see the notes after them.", "structure": {"cell": {"a": 5.868, "b": 15.486, "c": 6.81, "beta": 99.61}, "sites": [["Na", "4e", 0.0371, 0.1834, 0.1875], ["Co", "4e", 0.2365, 0.1001, 0.7865], ["H", "4e", 0.3334, 0.026, 0.1409], ["H", "4e", 0.4661, 0.117, 0.1513], ["C", "4e", 0.002, 0.5369, 0.0766], ["C", "4e", 0.2918, 0.6503, 0.7116], ["C", "4e", 0.44, 0.7334, 0.7461], ["O", "4e", 0.0771, 0.6607, 0.672], ["O", "4e", 0.1089, 0.1041, 0.4816], ["O", "4e", 0.1145, 0.5251, 0.248], ["O", "4e", 0.3238, 0.0857, 0.0919], ["O", "4e", 0.3484, 0.2246, 0.7639], ["O", "4e", 0.3437, 0.6983, 0.2826], ["O", "4e", 0.4015, 0.5801, 0.726]], "relaxed_in": "r²SCAN+U+rVV10 (U = 2.3 eV on Co)", "starting_structure": "a measured one from the Crystallography Open Database"}, "values": {"neel_temperature_K": 0.8, "mean_field_temperature_K": 16, "curie_weiss_temperature_K": -16, "model_keeps_the_order": true, "magnon_bandwidth_meV": 1.7, "fastest_magnon_speed_km_per_s": 0.8, "mean_spins_with_what_they_induce_μB": {"Co": 3.0}, "chief_couplings": [{"pair": "Co–Co", "distance_Å": 4.96, "neighbours": 1, "spins": "opposed", "J_meV": -0.02}, {"pair": "Co–Co", "distance_Å": 5.38, "neighbours": 1, "spins": "opposed", "J_meV": -3.66}, {"pair": "Co–Co", "distance_Å": 5.87, "neighbours": 2, "spins": "opposed", "J_meV": -0.21}, {"pair": "Co–Co", "distance_Å": 6.2, "neighbours": 1, "spins": "parallel", "J_meV": 0.0}, {"pair": "Co–Co", "distance_Å": 6.81, "neighbours": 2, "spins": "opposed", "J_meV": 0.0}]}, "ground_state": {"method": "r²SCAN+U+rVV10", "program": "dft", "energy_above_hull_meV_per_atom": 76, "magnetic_order": "antiferromagnetic"}, "notes_on_the_results": {"notes": ["They are fitted to E = −Σ J e·e over pairs of unit vectors, so a positive J favours parallel spins. There are 7 couplings, out to 6.8 Å, which take in those of longer bonds. Of the couplings, 2 are too small to tell from none, and taken as none. The fit misses the energies by 0.00 meV per spin, where those energies span 4.1 meV per spin.", "All of one atom's couplings add up to: Co +4.11 meV. In such a sum each counts as positive where it favours this order. In the model, parallel spins lie 4.1 meV per spin above this order, with the structure held.", "In the model this order is stable against every small turn, so no spiral, canting or other order lies lower.", "In one direction its order has next to no stiffness, since its layers or chains are hardly coupled or since couplings cancel, and a lone layer or chain of such spins never quite orders. So the Monte Carlo's figure is only an estimate: the temperature at which the order spreads across the finite sample that was simulated, or across one of its layers. Whether and where the real crystal orders would depend on its anisotropy and on quantum fluctuations, which are left out.", "The magnons are from linear spin-wave theory without anisotropy. The long waves' speed in the slowest direction couldn't be settled."]}, "run_times": {"this_property": ["r²SCAN+U+rVV10 single point, 15 runs (spin-polarised): from 24 s (56 atoms, 16 k-points) to 50 s (112 atoms, 9 k-points) on 16 vCPUs, summing to 9.2 min.", "UppASD, classical Heisenberg Monte Carlo temperature scan with the model's ground state and spin waves (8 spins and 28 couplings per cell, supercells of some thousands of spins): 57 s on 16 vCPUs (AMD EPYC).", "Together these used 2.7 vCPU-hours."]}}